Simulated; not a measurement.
{"material": "amorphous SiO₂/largely crystalline HfO₂ with an oxide layer of 50% Po and 50% Y, at 3.6×10¹⁴ cations/cm²", "family": "thinner and thicker dipole layers between amorphous silica and largely crystalline hafnia", "design": {"dopant": "Y", "codopant": "Po", "share": 50, "cations": 4}, "added_cations_1e14_per_cm2": {"Po": 1.81, "Y": 1.81}, "method": "Learned potentials made this structure. NEP89 quenched the two films, and PET-MAD relaxed them, and then, with every mass set to 25 u, melted the middle of the stack at 5000 K, held it at 3200 K for 4.5 ps, cooled it to 1400 K in 9 ps and then to 100 K, and relaxed it. r²SCAN at 500 eV (PAW, Γ point, dipole correction) then relaxed it for up to 12 steps, towards 0.12 eV/Å. Atoms tagged 0 stayed where the potentials put them, and those tagged 2 moved as one body. The undoped stacks' and crystalline oxides' values were calculated beforehand in the DFT code, with the same PAW files. A threshold shift is the vacuum step of a blank, which is the same stack with a layer of HfO₂, less this stack's. The blank's layer has as many cations as this one. What HSE06 adds to the blank is taken from a blank with eight. No cell was tested for whether bonds still join the silica to the hafnia.", "check_against_measurements": "At this dose the method failed its check. With La, Al and Y, mean shifts from the blank were 0.165 V off, where predicting no shift gives 0.166, though the three came out in the measured order. From the stack with no layer, which wasn't the check's zero, they were 0.05 V off. The measured values were interpolated or scaled from other doses, and the other elements and quantities are unchecked at this one. No measured shift was compared for Po. Measured with Y alone, in other stacks: −0.14 V for 0.1 nm of its oxide, and −0.22 V for 0.7 nm (Zheng et al., IEEE Transactions on Electron Devices, 2022).", "limits": "There is no silicon channel, gate metal or fixed charge, and the layer was put at the interface by hand. The potentials have no explicit long-range electrostatics. PET-MAD's energies favour large dipoles more than r²SCAN's do, so it probably exaggerates differences between layers. The slab's free faces can set its gap. The melt's height is fixed by an assumed volume for each oxide, which the added thickness mostly repeats.", "note": "This is one small glass. Its step scatters from glass to glass by 0.6 to 1.2 V, depending on the layer, so only the mean of many is a prediction. A state's shares are as the DFT code divides it among the atoms, and another division would give other shares.", "zero_of_the_shifts": "The blank only adds HfO₂ to HfO₂, which should shift nothing, yet its vacuum step lies 0.21 ± 0.05 V from that of the stack with no layer, for an unknown cause. So the zero of these shifts is unsure by about that much, and those from the blank were mostly more negative than the measured ones.", "threshold_shift_of_all_cells_V": {"mean": -0.517, "standard_error": 0.073, "cells": 127, "mean_from_the_stack_with_no_layer": -0.297}, "r2SCAN": {"vacuum_step_hafnia_less_silica_eV": -1.169, "slab_gap_eV": 3.507, "highest_filled_state_shares": {"Si": 0.0, "O": 0.94, "Hf": 0.06, "Po": 0.0, "Y": 0.0}, "lowest_empty_state_shares": {"Si": 0.03, "O": 0.47, "Hf": 0.11, "Po": 0.37, "Y": 0.03}, "threshold_shift_V": -0.389, "largest_force_left_eV_per_angstrom": 7.342, "dopants": {"Po": {"effective_coordination_number": 2.94, "oxygen_bond_angstrom": 2.012, "share_of_its_oxygens_on_Si": 0.43, "share_of_its_oxygens_on_Hf": 0.57}, "Y": {"effective_coordination_number": 3.52, "oxygen_bond_angstrom": 2.126, "share_of_its_oxygens_on_Si": 0.57, "share_of_its_oxygens_on_Hf": 0.57}}, "Si_O_Si_bridges": 41, "oxygens_on_one_Si": 14, "O_O_bonds": 0}, "structure_from_the_learned_potentials": {"cell_angstrom": [10.5, 10.5, 28.0], "elements": "Si O Si O Si O Si Si O O O Si O Si O O O Si O O O O Si O Si O O O O Si O O O O O O Si Si Si Si Si O O O O O Si O O O O O O O O O Si O O O Si Si O O O Si O Si O O Si Si O O Hf Hf O O Hf O Hf O O O O Hf Hf O Hf O Hf O O Hf O O O O O Hf O Hf O O O O Hf O O O O Hf O O Hf O O Hf Hf O O Hf O Hf Hf O Hf O O O Hf O O O Hf O O O O O O Hf Hf O O Po O Y Y O O O Po O O", "tags": "01010000111111011111110110011001001011101000011110000010000101001101001012122112212112211222111221112121111122121111221112221212122122122212122211111111111", "positions_angstrom": [[3.743, 9.258, 7.273], [5.689, 3.371, 10.788], [0.996, 9.025, 6.431], [3.987, 1.394, 10.846], [5.669, 6.847, 7.439], [3.729, 0.395, 7.486], [1.188, 6.043, 6.112], [9.689, 3.949, 5.88], [4.662, 0.003, 13.35], [7.156, 1.675, 16.204], [7.406, 3.716, 12.677], [8.716, 1.383, 9.357], [4.659, 6.523, 12.973], [1.849, 4.862, 10.808], [6.398, 7.084, 8.864], [6.497, 9.051, 12.07], [1.623, 0.048, 14.719], [2.744, 0.396, 11.118], [0.503, 4.717, 9.87], [9.366, 0.33, 10.451], [3.132, 9.269, 11.379], [2.586, 5.054, 14.438], [3.985, 4.706, 6.233], [10.027, 9.913, 17.126], [10.402, 3.034, 15.879], [5.349, 4.508, 5.308], [6.988, 3.467, 7.141], [8.324, 2.618, 10.374], [1.668, 0.951, 12.14], [10.188, 5.199, 8.546], [9.614, 4.097, 7.508], [9.156, 8.887, 12.114], [8.946, 6.193, 8.831], [3.477, 3.138, 6.472], [3.049, 3.832, 10.356], [4.702, 2.614, 8.553], [6.758, 0.213, 15.72], [7.754, 8.009, 12.371], [4.32, 2.811, 10.124], [4.295, 1.884, 7.169], [7.062, 2.748, 11.466], [2.595, 9.152, 6.124], [4.532, 5.652, 7.484], [8.241, 4.316, 5.175], [0.747, 9.041, 8.042], [1.244, 4.595, 12.271], [1.11, 5.01, 13.846], [8.54, 8.611, 9.508], [7.686, 7.209, 13.72], [8.18, 1.117, 6.137], [0.695, 7.567, 5.765], [9.844, 1.242, 8.146], [0.072, 10.287, 5.943], [0.232, 5.026, 5.294], [0.635, 8.687, 10.439], [2.716, 5.594, 5.708], [6.854, 4.629, 5.99], [5.634, 1.477, 6.356], [7.288, 1.22, 8.548], [2.016, 0.235, 9.657], [9.772, 1.103, 6.495], [6.185, 10.492, 12.865], [5.046, 8.304, 6.936], [3.22, 8.6, 8.666], [7.615, 6.873, 11.151], [7.87, 7.135, 9.554], [6.85, 6.189, 6.5], [1.732, 9.197, 9.292], [0.929, 5.877, 7.723], [10.278, 2.436, 5.696], [9.61, 9.233, 10.55], [7.044, 1.832, 7.052], [2.705, 9.864, 16.801], [3.141, 3.038, 20.812], [5.649, 1.713, 17.696], [1.893, 6.529, 22.398], [5.996, 4.784, 22.822], [1.865, 6.649, 16.564], [2.881, 9.801, 18.812], [0.746, 4.78, 22.825], [1.893, 3.032, 22.398], [4.274, 1.211, 19.126], [8.391, 3.031, 20.813], [4.108, 3.099, 17.226], [10.083, 1.539, 15.25], [9.804, 8.28, 21.294], [7.143, 3.032, 22.399], [5.301, 5.199, 15.394], [2.632, 2.916, 18.618], [0.748, 8.28, 22.819], [4.555, 8.284, 21.294], [5.67, 10.033, 21.009], [4.244, 4.872, 19.185], [5.309, 4.822, 17.425], [2.677, 8.077, 14.328], [0.748, 1.282, 22.821], [8.39, 6.535, 20.812], [9.621, 1.301, 19.153], [4.935, 8.254, 15.582], [5.811, 8.08, 17.502], [3.189, 4.785, 22.771], [8.559, 6.68, 18.666], [0.419, 6.528, 21.009], [1.273, 2.67, 16.727], [1.864, 8.155, 18.968], [7.257, 8.357, 18.879], [8.546, 9.978, 18.591], [9.668, 8.275, 19.232], [0.421, 3.032, 21.008], [3.139, 10.031, 20.811], [9.253, 3.484, 16.87], [9.806, 4.78, 21.295], [7.258, 9.532, 16.733], [9.206, 4.795, 19.21], [0.996, 0.588, 16.647], [0.267, 6.401, 14.059], [8.44, 1.285, 22.77], [1.892, 10.03, 22.396], [3.597, 9.728, 14.939], [1.769, 1.039, 18.567], [4.549, 8.593, 18.983], [9.806, 1.282, 21.295], [5.997, 1.282, 22.824], [7.141, 6.533, 22.397], [8.507, 2.921, 18.645], [3.19, 8.282, 22.769], [2.618, 6.333, 18.713], [3.189, 1.284, 22.764], [6.606, 3.495, 18.152], [8.437, 4.783, 22.767], [4.555, 4.783, 21.295], [1.651, 4.63, 18.742], [8.44, 8.283, 22.771], [8.389, 10.034, 20.813], [3.625, 6.566, 15.229], [5.669, 3.032, 21.01], [3.14, 6.532, 20.812], [5.998, 8.285, 22.821], [7.159, 1.044, 18.795], [0.417, 10.031, 21.009], [9.462, 6.699, 16.847], [4.557, 1.282, 21.293], [7.143, 10.032, 22.4], [5.669, 6.534, 21.007], [6.758, 6.265, 17.644], [0.312, 7.631, 15.737], [6.722, 1.204, 11.935], [0.079, 0.556, 13.405], [6.543, 5.396, 13.673], [0.158, 3.899, 14.541], [7.176, 10.414, 14.17], [5.124, 0.32, 16.118], [4.192, 7.478, 11.256], [2.512, 6.387, 10.762], [4.136, 6.547, 17.301]]}, "structure_after_r2SCAN": {"cell_angstrom": [10.5, 10.5, 28.0], "elements": "Si O Si O Si O Si Si O O O Si O Si O O O Si O O O O Si O Si O O O O Si O O O O O O Si Si Si Si Si O O O O O Si O O O O O O O O O Si O O O Si Si O O O Si O Si O O Si Si O O Hf Hf O O Hf O Hf O O O O Hf Hf O Hf O Hf O O Hf O O O O O Hf O Hf O O O O Hf O O O O Hf O O Hf O O Hf Hf O O Hf O Hf Hf O Hf O O O Hf O O O Hf O O O O O O Hf Hf O O Po O Y Y O O O Po O O", "tags": "01010000111111011111110110011001001011101000011110000010000101001101001012122112212112211222111221112121111122121111221112221212122122122212122211111111111", "positions_angstrom": [[3.743, 9.258, 7.273], [5.792, 3.333, 10.744], [0.996, 9.025, 6.431], [3.993, 1.45, 10.855], [5.669, 6.847, 7.439], [3.729, 0.395, 7.486], [1.188, 6.043, 6.112], [9.689, 3.949, 5.88], [4.95, -0.008, 13.319], [7.607, 1.346, 16.077], [7.564, 3.597, 12.578], [8.731, 1.367, 9.333], [5.239, 6.015, 12.939], [1.852, 4.761, 10.803], [6.398, 7.084, 8.864], [6.634, 8.968, 11.984], [1.768, -0.599, 14.556], [2.669, 0.542, 11.081], [0.521, 4.668, 9.834], [9.378, 0.313, 10.414], [3.055, 9.492, 11.388], [2.854, 4.88, 14.183], [3.985, 4.706, 6.233], [10.476, 9.554, 16.916], [10.806, 2.834, 15.836], [5.349, 4.508, 5.308], [6.988, 3.467, 7.141], [8.43, 2.664, 10.263], [1.633, 1.191, 12.107], [10.188, 5.199, 8.546], [9.614, 4.097, 7.508], [9.282, 8.881, 12.071], [8.946, 6.193, 8.831], [3.477, 3.138, 6.472], [3.121, 3.871, 10.272], [4.702, 2.614, 8.553], [7.154, -0.086, 15.562], [7.906, 7.972, 12.344], [4.376, 2.838, 10.124], [4.295, 1.884, 7.169], [7.183, 2.69, 11.358], [2.595, 9.152, 6.124], [4.532, 5.652, 7.484], [8.241, 4.316, 5.175], [0.747, 9.041, 8.042], [1.248, 4.26, 12.207], [1.322, 4.85, 13.736], [8.548, 8.598, 9.492], [7.999, 7.271, 13.749], [8.18, 1.117, 6.137], [0.695, 7.567, 5.765], [9.844, 1.242, 8.146], [0.072, 10.287, 5.943], [0.232, 5.026, 5.294], [0.691, 8.713, 10.421], [2.716, 5.594, 5.708], [6.854, 4.629, 5.99], [5.634, 1.477, 6.356], [7.288, 1.22, 8.548], [1.964, 0.332, 9.601], [9.772, 1.103, 6.495], [6.429, 10.436, 12.736], [5.046, 8.304, 6.936], [3.22, 8.6, 8.666], [7.751, 6.803, 11.161], [7.868, 7.124, 9.56], [6.85, 6.189, 6.5], [1.777, 9.255, 9.281], [0.929, 5.877, 7.723], [10.278, 2.436, 5.696], [9.652, 9.227, 10.493], [7.044, 1.832, 7.052], [3.109, 9.615, 16.6], [3.626, 2.721, 20.655], [6.079, 1.396, 17.563], [2.377, 6.213, 22.242], [6.48, 4.468, 22.666], [2.341, 6.645, 16.266], [3.398, 9.536, 18.636], [1.23, 4.464, 22.668], [2.377, 2.715, 22.242], [4.744, 0.887, 18.981], [8.875, 2.715, 20.656], [4.541, 2.774, 17.074], [10.532, 1.341, 15.154], [10.289, 7.963, 21.138], [7.627, 2.716, 22.242], [5.612, 4.882, 15.266], [3.098, 2.671, 18.497], [1.232, 7.964, 22.662], [5.039, 7.967, 21.137], [6.154, 9.717, 20.852], [4.687, 4.531, 19.032], [5.718, 4.503, 17.292], [3.464, 7.763, 13.542], [1.232, 0.966, 22.665], [8.874, 6.218, 20.655], [10.088, 0.968, 18.946], [5.216, 8.017, 15.486], [6.21, 7.766, 17.31], [3.673, 4.469, 22.614], [8.967, 6.34, 18.529], [0.903, 6.212, 20.852], [1.696, 2.428, 16.607], [2.341, 7.916, 18.798], [7.713, 8.069, 18.709], [9.007, 9.664, 18.448], [10.124, 7.944, 19.049], [0.905, 2.716, 20.851], [3.623, 9.715, 20.654], [9.601, 3.21, 16.778], [10.29, 4.464, 21.139], [7.697, 9.179, 16.478], [9.655, 4.482, 19.066], [1.408, 0.323, 16.526], [0.598, 6.325, 13.823], [8.924, 0.969, 22.613], [2.376, 9.714, 22.239], [3.938, 9.455, 14.744], [2.25, 0.755, 18.398], [5.02, 8.26, 18.815], [10.29, 0.966, 21.138], [6.481, 0.966, 22.667], [7.625, 6.216, 22.241], [8.917, 2.602, 18.532], [3.674, 7.966, 22.612], [3.1, 6.101, 18.58], [3.674, 0.967, 22.607], [7.026, 3.171, 18.017], [8.921, 4.467, 22.61], [5.039, 4.467, 21.138], [2.124, 4.409, 18.51], [8.925, 7.966, 22.614], [8.874, 9.717, 20.656], [4.061, 6.26, 14.984], [6.153, 2.716, 20.853], [3.624, 6.216, 20.655], [6.482, 7.968, 22.664], [7.607, 0.699, 18.636], [0.901, 9.715, 20.852], [9.877, 6.341, 16.68], [5.042, 0.966, 21.136], [7.628, 9.716, 22.243], [6.153, 6.218, 20.85], [7.169, 5.958, 17.487], [0.547, 7.425, 15.574], [6.883, 1.128, 11.76], [0.26, 0.281, 13.346], [7.108, 5.285, 13.766], [0.389, 3.882, 14.628], [7.52, 10.284, 13.967], [5.538, 0.017, 15.969], [4.062, 7.49, 11.837], [2.468, 6.298, 11.006], [4.556, 6.22, 17.127]]}, "run_times": ["melt and quench of 2 cells with the learned potential PET-MAD, 64 runs (155 atoms): 2,011 to 4,575 s each on 4 vCPUs (AMD EPYC, Intel Xeon).", "r²SCAN relaxation, 128 runs (155 atoms): 317 to 1,698 s each on 16 vCPUs (AMD EPYC, Intel Xeon).", "HSE06 single point, 4 runs (155 atoms): 602 to 861 s each on 16 vCPUs (AMD EPYC)."]}